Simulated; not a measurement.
{"formula": "Rb2CdP2O6", "space_group": "R-3m", "property": "relaxed structure and formation energy", "method": {"name": "r²SCAN", "program": "dft", "known_error": "On oxides and halides in our tests, it missed measured formation enthalpies by 0.07 eV per atom and volumes by 1% on average. Its competing phases and elements may have used any of our builds. Put on one zero, their energies agreed within 0.13 meV per atom in nine of ten, but about one magnetic run in fifty ended in another state."}, "notes": ["A learned potential took the relaxation's first steps, and DFT finished it. No distortion of lower symmetry was looked for, except any that an order of spins or orbitals brings, so the crystal may be unstable against one.", "The hull is built from a list of measured and predicted phases of these elements, in the same method. Most of those were relaxed by a learned potential and then loosely by DFT, which in a few left the potential's cell as it was.", "The formation energy is relative to bcc Rb, hcp Cd, black P (measured enthalpies usually start from red P or else from white P, which lies higher) and O₂ molecules.", "Our list of phases has no other structure of this formula, so none was compared.", "The gap in r²SCAN is typically 20 to 30% too narrow, by our tests."], "structure": {"cell": {"a": 5.823, "c": 17.001}, "sites": [["Rb", "6c", 0, 0, 0.227], ["Cd", "3a", 0, 0, 0], ["P", "6c", 0, 0, 0.4356], ["O", "18h", 0.1464, 0.8536, 0.5887]], "relaxed_in": "r²SCAN", "before_relaxation": {"source": "a calculated one from the Alexandria database", "space_group": "R-3m", "cell": {"a": 5.89, "c": 17.339}, "sites": [["Rb", "6c", 0, 0, 0.2264], ["Cd", "3a", 0, 0, 0], ["P", "6c", 0, 0, 0.436], ["O", "18h", 0.1461, 0.8539, 0.5878]]}}, "values": {"formation_energy_eV_per_atom": -2.195, "energy_above_hull_meV_per_atom": 34, "cohesive_energy_eV_per_atom": 4.59, "band_gap_eV": 4.06, "gap_is_direct": false, "least_direct_gap_eV": 4.28, "density_g_per_cm3": 4.4, "volume_Å3_per_atom": 15.13, "magnetic_order": "none", "dimensions_of_bonding": 3, "is_polar": false, "nearest_neighbours_Å": {"P–O": 1.53, "Cd–O": 2.3, "Rb–O": 2.96}, "neighbours": {"Rb": "12 O (6 at 2.96, 3 at 3.16 and 3 at 3.46 Å) [distorted RbO₁₂ cuboctahedron]", "Cd": "6 O at 2.30 Å [CdO₆ octahedron]", "P": "3 O at 1.53 Å and 1 P at 2.19 Å", "O": "1 P at 1.53 Å, 1 Cd at 2.30 Å (P–O–Cd 160°) and 4 Rb (2 at 2.96, 1 at 3.16 and 1 at 3.46 Å)"}, "shortest_distances_of_other_pairs_Å": {"Rb–P": 3.36, "Rb–Cd": 3.82, "Rb–Rb": 3.94}, "lowest_mixture_of_other_formulas": [{"formula": "Rb2CdP2O7", "space_group": "P2_1/c", "share_of_atoms": 0.682, "formation_energy_eV_per_atom": -2.322, "structure_is_from": "the Materials Project"}, {"formula": "Rb5P3O10", "space_group": "C2/c", "share_of_atoms": 0.204, "formation_energy_eV_per_atom": -2.433, "structure_is_by_analogy": true}, {"formula": "Cd3P2", "space_group": "P4_2/nmc", "share_of_atoms": 0.057, "formation_energy_eV_per_atom": -0.15, "structure_is_from": "the Materials Project"}, {"formula": "RbPO3", "space_group": "P2_1/c", "share_of_atoms": 0.057, "formation_energy_eV_per_atom": -2.446, "structure_is_from": "the Materials Project"}], "energy_above_that_mixture_meV_per_atom": 34}, "notes_on_the_results": {"notes": ["Through its 6 O, Cd shares corners with 6 P. Through its 3 O, P shares corners with 3 Cd. That count leaves out Rb.", "No moments survive from a start with parallel spins.", "The band gap is indirect, from the zone-boundary point k = (0, 0.5, 1) to the zone-boundary point k = (0, 0, 1.5). The least direct gap lies at the zone-boundary point k = (0, 0, 1.5). Here k is in the reciprocal axes of the conventional cell."]}, "run_times": {"relaxation_and_ground_state": ["The learned potential PET-MAD, first guess at the structure, which DFT may not use (11 atoms): 16 s on 4 vCPUs (AMD EPYC).", "r²SCAN single point, 2 runs (11 atoms): 11 s (245 k-points) and 12 s (4×4×4 k-mesh, spin-polarised) on 4 vCPUs (Intel Xeon).", "r²SCAN relaxation (11 atoms, 4×4×4 k-mesh, 6 steps): 8 s on 4 vCPUs (Intel Xeon).", "r²SCAN single point with band energies, 3 runs (11 atoms, 4×4×4 k-mesh): from 9 s (bands at 24 k-points) to 12 s (bands at 62 k-points) on 4 vCPUs (Intel Xeon), summing to 31 s.", "Together these used 5.2 vCPU-minutes."]}}